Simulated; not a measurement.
{"material": "amorphous SiO₂/largely crystalline HfO₂ with an oxide layer of 50% Ce and 50% Te", "family": "dipole layers between amorphous silica and largely crystalline hafnia", "design": {"dopant": "Ce", "codopant": "Te", "share": 50}, "added_cations_1e14_per_cm2": {"Ce": 3.63, "Te": 3.63}, "method": "Learned potentials made this structure. NEP89 quenched the two films, and PET-MAD relaxed them, and then, with every mass set to 25 u, melted the middle of the stack at 5000 K, held it at 3200 K for 4.5 ps, cooled it to 1400 K in 9 ps and then to 100 K, and relaxed it. r²SCAN at 500 eV (PAW, Γ point, dipole correction) then relaxed it for up to 12 steps, towards 0.12 eV/Å. Atoms tagged 0 stayed where the potentials put them, and those tagged 2 moved as one body. The undoped stacks' and crystalline oxides' values were calculated beforehand in the DFT code, with the same PAW files. A threshold shift is the vacuum step of a blank, which is the same stack with a layer of HfO₂, less this stack's.", "check_against_measurements": "This method missed its check: for six elements, differences between mean shifts were 0.32 V off, where 0.25 was allowed and predicting no change gives 0.44. That supports a large change's direction, and not its size. The other quantities are unchecked. No measured shift was compared for Ce. No measured shift was compared for Te.", "limits": "There is no silicon channel, gate metal or fixed charge, and the layer was put at the interface by hand. The potentials have no explicit long-range electrostatics. PET-MAD's energies favour large dipoles more than r²SCAN's do, so it probably exaggerates differences between layers. The slab's free faces can set its gap. The melt's height is fixed by an assumed volume for each oxide, which the added thickness mostly repeats.", "note": "This is one small glass. Its step scatters from glass to glass by 0.6 to 1.2 V, depending on the layer, so only the mean of many is a prediction. A state's shares are as the DFT code divides it among the atoms, and another division would give other shares.", "zero_of_the_shifts": "The blank only adds HfO₂ to HfO₂, which should shift nothing, yet its vacuum step lies 0.26 ± 0.05 V from that of the stack with no layer, for an unknown cause. So the zero of these shifts is unsure by about that much, and those from the blank were mostly more negative than the measured ones.", "threshold_shift_of_all_cells_V": {"mean": -0.607, "standard_error": 0.07, "cells": 121, "mean_from_the_stack_with_no_layer": -0.352}, "r2SCAN": {"vacuum_step_hafnia_less_silica_eV": -1.194, "slab_gap_eV": 1.157, "highest_filled_state_shares": {"O": 0.94, "Si": 0.04, "Hf": 0.01, "Te": 0.01, "Ce": 0.0}, "lowest_empty_state_shares": {"O": 0.04, "Si": 0.0, "Hf": 0.0, "Te": 0.0, "Ce": 0.96}, "threshold_shift_V": -0.35, "largest_force_left_eV_per_angstrom": 0.081, "dopants": {"Ce": {"effective_coordination_number": 5.21, "oxygen_bond_angstrom": 2.252, "share_of_its_oxygens_on_Si": 0.16, "share_of_its_oxygens_on_Hf": 0.68}, "Te": {"effective_coordination_number": 3.34, "oxygen_bond_angstrom": 1.914, "share_of_its_oxygens_on_Si": 0.64, "share_of_its_oxygens_on_Hf": 0.14}}, "Si_O_Si_bridges": 40, "oxygens_on_one_Si": 16, "O_O_bonds": 0}, "structure_from_the_learned_potentials": {"cell_angstrom": [10.5, 10.5, 30.0], "elements": "O Si Si Si O O O Si O O O O O O O Si O O Si Si O O Si O O Si O O Si O Si O Si O Si O O O Si O O O O O Si Si O O O Si O O O O Si O O Si O O O O O Si O Si O Si Si Si O O O O O Hf O Hf O O Hf Hf Hf Hf Hf O O O Hf O O O O Hf O Hf O O O O O O O O O O O O O Hf O Hf Hf O Hf Hf O O O O Hf Hf O O O Hf O O Hf O Hf Hf Hf O O O Hf O O O O Hf O O O O Te Te Te Ce Ce O Te O O O O O O O O O Ce O O O O Ce", "tags": "111010100110101011000100100011101000011111101111011010101000010100111010111121111111212121222221221212221222122122211111211122211122221122122121111111111111111111111111", "positions_angstrom": [[9.128, 5.05, 14.858], [7.663, 8.914, 10.384], [0.999, 7.595, 12.266], [6.634, 8.382, 7.54], [5.414, 2.123, 12.866], [3.826, 2.789, 8.855], [5.249, 7.754, 13.258], [9.465, 2.589, 8.308], [0.504, 2.255, 7.844], [8.419, 7.466, 10.365], [0.627, 7.033, 10.8], [0.215, 10.23, 7.801], [4.412, 5.374, 13.448], [9.564, 5.928, 6.12], [8.837, 10.019, 10.608], [0.152, 10.073, 6.166], [10.16, 3.802, 12.279], [6.382, 3.332, 10.863], [8.408, 1.641, 5.871], [4.251, 2.934, 7.315], [5.741, 6.997, 7.542], [0.983, 9.178, 11.962], [5.97, 5.375, 7.463], [7.142, 5.053, 6.399], [6.15, 5.873, 11.483], [5.689, 0.572, 6.133], [8.088, 7.968, 6.997], [10.138, 7.206, 8.431], [1.25, 0.196, 11.555], [0.01, 6.999, 13.396], [5.749, 4.746, 10.377], [8.391, 1.663, 7.506], [3.111, 3.571, 10.138], [6.766, 9.087, 8.982], [2.854, 0.858, 6.179], [1.548, 0.157, 5.507], [4.211, 0.313, 5.463], [1.474, 0.597, 9.991], [9.813, 6.739, 9.931], [1.427, 5.04, 20.81], [4.116, 4.855, 10.273], [4.819, 10.21, 13.102], [1.498, 3.886, 10.13], [4.683, 4.481, 7.016], [6.05, 9.154, 13.209], [5.7, 6.247, 13.035], [3.171, 3.13, 15.057], [9.6, 2.618, 9.923], [3.076, 2.492, 6.254], [6.84, 2.621, 12.238], [9.6, 5.161, 10.169], [6.43, 4.784, 8.899], [5.093, 5.603, 17.316], [9.149, 4.119, 7.911], [10.307, 2.386, 16.288], [2.651, 0.53, 7.789], [0.599, 3.612, 15.405], [9.586, 7.378, 6.897], [9.504, 0.503, 5.472], [8.792, 3.213, 5.472], [6.974, 1.133, 5.282], [2.508, 7.135, 12.685], [6.045, 9.573, 6.627], [2.884, 5.882, 13.645], [5.433, 1.809, 7.17], [8.686, 4.574, 6.417], [10.48, 1.079, 11.982], [9.022, 0.333, 12.043], [10.418, 3.849, 10.683], [1.196, 0.878, 8.423], [7.777, 1.367, 11.978], [10.424, 8.464, 6.0], [8.338, 3.06, 21.111], [9.903, 1.304, 15.167], [1.52, 2.575, 21.006], [8.383, 6.894, 19.113], [10.152, 1.307, 22.902], [3.182, 4.043, 20.599], [4.945, 7.907, 21.028], [6.585, 7.96, 18.998], [4.882, 1.358, 19.22], [10.212, 3.728, 20.616], [10.058, 9.289, 20.615], [6.615, 9.357, 20.493], [6.652, 5.086, 24.291], [4.923, 5.18, 20.781], [4.903, 9.038, 24.656], [4.906, 2.625, 20.972], [4.903, 7.67, 23.185], [9.647, 5.405, 19.7], [3.148, 3.836, 22.705], [6.652, 6.554, 22.896], [10.155, 3.835, 22.708], [10.151, 5.084, 24.294], [3.15, 1.306, 22.9], [8.27, 1.242, 18.48], [4.899, 3.789, 24.656], [1.404, 9.035, 24.657], [5.946, 3.384, 15.734], [10.151, 6.554, 22.901], [10.047, 2.135, 19.385], [1.404, 3.788, 24.668], [1.401, 0.977, 24.718], [8.402, 0.981, 24.716], [7.227, 0.973, 16.356], [8.398, 6.233, 24.715], [6.659, 3.833, 22.708], [4.903, 0.979, 24.71], [3.14, 2.847, 18.956], [4.902, 2.42, 23.184], [6.659, 9.083, 22.702], [1.546, 1.502, 19.114], [1.401, 7.669, 23.182], [1.401, 6.231, 24.715], [8.402, 7.672, 23.183], [8.727, 10.147, 15.378], [6.586, 2.783, 18.842], [3.178, 0.232, 19.006], [8.986, 2.961, 17.089], [1.412, 7.96, 21.082], [10.152, 10.332, 24.288], [3.155, 9.302, 20.503], [8.485, 10.476, 20.33], [1.208, 5.666, 17.375], [3.154, 6.555, 22.9], [6.654, 10.335, 24.287], [10.154, 9.084, 22.701], [4.883, 10.43, 20.803], [6.56, 3.884, 20.54], [8.354, 7.91, 21.031], [1.401, 2.422, 23.192], [8.404, 2.424, 23.189], [3.151, 10.331, 24.287], [8.407, 3.789, 24.666], [2.51, 6.098, 15.196], [9.849, 8.475, 15.724], [3.151, 5.084, 24.292], [6.655, 1.306, 22.897], [3.23, 5.383, 19.002], [4.904, 6.231, 24.718], [8.405, 9.038, 24.658], [4.965, 6.607, 19.301], [3.151, 9.083, 22.7], [6.49, 0.196, 18.905], [9.196, 10.464, 17.442], [6.985, 6.001, 13.973], [1.659, 2.977, 13.921], [8.628, 5.207, 13.071], [5.561, 1.491, 15.625], [3.255, 4.556, 16.845], [1.328, 6.594, 19.302], [7.568, 3.598, 13.267], [4.336, 0.952, 11.71], [3.297, 7.907, 19.069], [9.054, 9.973, 13.364], [1.954, 4.65, 13.084], [1.187, 10.384, 20.36], [6.87, 9.483, 14.54], [1.037, 1.907, 17.237], [2.593, 0.534, 12.421], [10.093, 8.066, 19.004], [6.948, 5.416, 19.272], [7.275, 4.613, 16.822], [4.568, 1.582, 17.186], [6.73, 9.082, 11.698], [3.33, 2.659, 11.443], [8.524, 6.292, 17.18], [0.023, 6.624, 15.676]]}, "structure_after_r2SCAN": {"cell_angstrom": [10.5, 10.5, 30.0], "elements": "O Si Si Si O O O Si O O O O O O O Si O O Si Si O O Si O O Si O O Si O Si O Si O Si O O O Si O O O O O Si Si O O O Si O O O O Si O O Si O O O O O Si O Si O Si Si Si O O O O O Hf O Hf O O Hf Hf Hf Hf Hf O O O Hf O O O O Hf O Hf O O O O O O O O O O O O O Hf O Hf Hf O Hf Hf O O O O Hf Hf O O O Hf O O Hf O Hf Hf Hf O O O Hf O O O O Hf O O O O Te Te Te Ce Ce O Te O O O O O O O O O Ce O O O O Ce", "tags": "111010100110101011000100100011101000011111101111011010101000010100111010111121111111212121222221221212221222122122211111211122211122221122122121111111111111111111111111", "positions_angstrom": [[9.089, 5.031, 14.84], [7.645, 8.883, 10.378], [1.012, 7.622, 12.245], [6.634, 8.382, 7.54], [5.411, 2.028, 12.824], [3.826, 2.789, 8.855], [5.25, 7.726, 13.317], [9.465, 2.589, 8.308], [0.504, 2.255, 7.844], [8.385, 7.43, 10.347], [0.599, 7.069, 10.793], [0.215, 10.23, 7.801], [4.381, 5.332, 13.321], [9.564, 5.928, 6.12], [8.84, 9.967, 10.585], [0.152, 10.073, 6.166], [10.136, 3.77, 12.278], [6.35, 3.388, 10.895], [8.408, 1.641, 5.871], [4.251, 2.934, 7.315], [5.741, 6.997, 7.542], [1.017, 9.206, 11.965], [5.97, 5.375, 7.463], [7.142, 5.053, 6.399], [6.136, 5.937, 11.436], [5.689, 0.572, 6.133], [8.088, 7.968, 6.997], [10.138, 7.206, 8.431], [1.227, 0.224, 11.549], [0.047, 7.057, 13.405], [5.726, 4.784, 10.364], [8.391, 1.663, 7.506], [3.116, 3.59, 10.127], [6.766, 9.087, 8.982], [2.854, 0.858, 6.179], [1.548, 0.157, 5.507], [4.211, 0.313, 5.463], [1.469, 0.617, 9.99], [9.796, 6.736, 9.927], [1.39, 5.101, 20.702], [4.096, 4.896, 10.227], [4.696, 10.139, 12.984], [1.495, 3.866, 10.145], [4.683, 4.481, 7.016], [5.978, 9.158, 13.168], [5.676, 6.23, 12.996], [3.128, 3.168, 15.018], [9.589, 2.615, 9.919], [3.076, 2.492, 6.254], [6.813, 2.578, 12.205], [9.61, 5.159, 10.175], [6.43, 4.784, 8.899], [5.137, 5.691, 17.255], [9.149, 4.119, 7.911], [10.239, 2.411, 16.214], [2.651, 0.53, 7.789], [0.561, 3.631, 15.368], [9.586, 7.378, 6.897], [9.504, 0.503, 5.472], [8.792, 3.213, 5.472], [6.974, 1.133, 5.282], [2.525, 7.136, 12.611], [6.045, 9.573, 6.627], [2.877, 5.88, 13.571], [5.433, 1.809, 7.17], [8.686, 4.574, 6.417], [10.438, 1.076, 11.967], [8.988, 0.32, 11.994], [10.411, 3.838, 10.68], [1.196, 0.878, 8.423], [7.742, 1.347, 11.838], [10.424, 8.464, 6.0], [8.29, 3.123, 21.0], [9.795, 1.366, 15.073], [1.485, 2.638, 20.907], [8.35, 6.948, 19.027], [10.108, 1.377, 22.81], [3.137, 4.098, 20.499], [4.915, 7.966, 20.942], [6.555, 8.021, 18.911], [4.834, 1.387, 19.141], [10.171, 3.797, 20.526], [10.021, 9.332, 20.528], [6.583, 9.412, 20.414], [6.608, 5.156, 24.198], [4.874, 5.239, 20.7], [4.859, 9.108, 24.563], [4.854, 2.684, 20.875], [4.859, 7.74, 23.092], [9.628, 5.457, 19.572], [3.103, 3.906, 22.612], [6.607, 6.624, 22.804], [10.111, 3.906, 22.616], [10.107, 5.155, 24.201], [3.105, 1.377, 22.807], [8.224, 1.318, 18.442], [4.855, 3.859, 24.563], [1.36, 9.105, 24.564], [5.729, 3.439, 15.789], [10.106, 6.625, 22.808], [10.014, 2.206, 19.306], [1.36, 3.858, 24.575], [1.357, 1.048, 24.625], [8.357, 1.051, 24.624], [7.159, 1.117, 16.249], [8.354, 6.303, 24.622], [6.614, 3.904, 22.615], [4.858, 1.049, 24.617], [3.09, 2.904, 18.835], [4.858, 2.49, 23.092], [6.615, 9.153, 22.609], [1.501, 1.552, 19.028], [1.357, 7.74, 23.09], [1.356, 6.302, 24.622], [8.358, 7.742, 23.09], [8.613, 10.221, 15.32], [6.519, 2.864, 18.727], [3.121, 0.281, 18.959], [8.94, 3.02, 17.03], [1.368, 8.025, 20.985], [10.108, 10.402, 24.196], [3.105, 9.355, 20.429], [8.46, 10.535, 20.261], [1.21, 5.71, 17.255], [3.109, 6.626, 22.808], [6.61, 10.405, 24.194], [10.11, 9.154, 22.608], [4.842, 10.48, 20.721], [6.506, 3.934, 20.462], [8.318, 7.961, 20.935], [1.357, 2.493, 23.099], [8.36, 2.494, 23.097], [3.107, 10.401, 24.194], [8.363, 3.86, 24.574], [2.587, 6.138, 15.137], [9.696, 8.523, 15.686], [3.106, 5.154, 24.199], [6.611, 1.376, 22.805], [3.214, 5.444, 18.889], [4.859, 6.302, 24.625], [8.361, 9.108, 24.566], [4.936, 6.677, 19.238], [3.107, 9.153, 22.607], [6.464, 0.263, 18.848], [9.097, 10.536, 17.375], [6.927, 5.887, 13.951], [1.617, 2.995, 13.905], [8.573, 5.1, 13.07], [5.459, 1.539, 15.568], [3.239, 4.667, 16.763], [1.293, 6.661, 19.203], [7.563, 3.48, 13.304], [4.285, 0.948, 11.646], [3.266, 7.964, 18.993], [8.984, 9.974, 13.322], [1.885, 4.673, 13.08], [1.126, 10.446, 20.276], [6.767, 9.588, 14.491], [0.95, 1.857, 17.144], [2.548, 0.647, 12.399], [10.057, 8.113, 18.899], [6.932, 5.479, 19.237], [7.195, 4.63, 16.782], [4.486, 1.442, 17.118], [6.696, 9.052, 11.679], [3.397, 2.712, 11.442], [8.457, 6.326, 17.091], [-0.068, 6.685, 15.62]]}, "run_times": ["melt and quench of 2 cells with the learned potential PET-MAD, 64 runs (168 atoms): 3,313 to 7,117 s each on 4 vCPUs (AMD EPYC).", "r²SCAN relaxation, 127 runs (168 atoms): 425 to 18,325 s each on 16 vCPUs (AMD EPYC, Intel Xeon).", "HSE06 single point, 4 runs (168 atoms): 764 to 3,109 s each on 16 vCPUs (AMD EPYC, Intel Xeon)."]}